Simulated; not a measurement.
{"material": "amorphous Nb₀.₈Zr₀.₂O₂.₄ on monolayer WSe₂", "family": "amorphous insulators on monolayer channels", "design": {"channel": "WSe2", "host": "Nb", "guest": "Zr", "share": 0.2, "nitrogen": 0}, "what": "one cell of amorphous Nb₀.₈Zr₀.₂O₂.₄", "formula": "Nb24Zr6O72", "method": "Quenched from the melt with the learned potential PET-MAD, which also gave the vibrations, and relaxed with its cell in r²SCAN (our DFT code). The gap with vibrations is from one snapshot, so its difference from the gap at rest is noisy. A gap is at Γ. It passes over one filled level for every 20 anions, and up to as many empty ones that are spread over fewer than ten atoms. The number of empty levels that are passed over is 1 in r²SCAN, 1 in HSE06, and in dielectric-dependent PBE0 1 at rest and 2 in the snapshot. So those four gaps may not all end on the same level. With 1 empty level passed over in each, and the same filled ones, the gaps would be 3.63, 4.67, 5.47 and 5.32 eV. Our DFT code is version 0.2.0, and VASP is version 6.6.1, in our patched build r10. PET-MAD gives forces in two ways, as the gradient of its energy and by a quicker direct prediction, which needn't agree with it. This cell was quenched with the gradient, and the glasses in the method's own check against measurements with the direct forces. The optical permittivity is from r²SCAN in VASP.", "check_against_measurements": {"summary": "This method failed its check, against 20 barriers for holes by photoemission on MoS₂ and WS₂ of one or more layers. A change of insulator was 1.31 eV off (root mean square), where 0.5 was allowed and predicting no change gives 1.28. The values were 1.0 eV off, and the worst, one each of TiO₂ and ZnO, 2.5 eV. Three changes of channel on silica were 0.95 eV off, against 0.57. Six conduction edges by internal photoemission were from 0.4 eV too low to 1.4 eV too high. These figures are from before hydrogen was tethered to the anions in the melt. The channel's gap, which the barrier for electrons subtracts, is unchecked, as are the density, the permittivity and the bonds.", "properties": {}}, "caveats": ["By our own rule, a cell is partly crystallised if its cations' strongest Bragg peak is over half a perfect crystal's. Glassy ones have 0.15 to 0.4 of it, and some lie between.", "The hybrid's gaps of these glasses can miss those of real films by about 2 eV either way. Silica's is 9.9 eV against a measured 8.9 (Afanas'ev and Stesmans, 2000)."], "quench_ps": 13.8, "partly_crystallised": false, "density_g_cm3": 3.923, "optical_permittivity_zz": 3.936, "gap_ev": {"r2scan": 3.625, "hse06": 4.665, "dielectric_dependent_pbe0": 5.469, "dielectric_dependent_pbe0_with_vibrations": 5.358}, "cations": {"Nb": {"anions_around": 5.292, "median_bond_angstrom": 1.928}, "Zr": {"anions_around": 5.833, "median_bond_angstrom": 2.108}}, "largest_force_left_ev_angstrom": 0.046, "structure_from_learned_potential": {"lattice_angstrom": [[11.808, 0.0, 0.0], [0.0, 11.808, 0.0], [0.0, 0.0, 11.808]], "sites_fractional": [["O", 0.3098, 0.5354, 0.3023], ["O", 0.4017, 0.2013, 0.6956], ["O", 0.1394, 0.3668, 0.3932], ["O", 0.4543, 0.3705, 0.4032], ["Nb", 0.8568, 0.5641, 0.4885], ["Zr", 0.8281, 0.6544, 0.9641], ["O", 0.1822, 0.599, 0.9779], ["Nb", 0.9888, 0.7, 0.2467], ["O", 0.9799, 0.8486, 0.3162], ["O", 0.2608, 0.0115, 0.5748], ["Nb", 0.6649, 0.9026, 0.068], ["O", 0.0251, 0.0339, 0.5242], ["O", 0.8314, 0.2924, 0.8654], ["O", 0.0437, 0.3887, 0.7153], ["O", 0.7619, 0.4499, 0.4473], ["Nb", 0.1737, 0.5234, 0.3703], ["Nb", 0.2664, 0.8128, 0.1277], ["Nb", 0.7404, 0.7226, 0.7166], ["O", 0.6889, 0.6547, 0.8528], ["Nb", 0.1459, 0.0318, 0.9303], ["O", 0.8781, 0.1497, 0.3535], ["O", 0.2644, 0.4133, 0.9028], ["O", 0.5449, 0.8896, 0.4709], ["Nb", 0.6052, 0.3822, 0.4548], ["O", 0.6031, 0.4578, 0.2634], ["O", 0.3126, 0.1719, 0.3952], ["O", 0.825, 0.6071, 0.6405], ["O", 0.1389, 0.8101, 0.6058], ["O", 0.998, 0.5063, 0.5021], ["O", 0.2321, 0.1655, 0.9943], ["O", 0.7428, 0.1203, 0.5835], ["O", 0.9575, 0.2808, 0.5057], ["O", 0.6385, 0.0502, 0.0381], ["Nb", 0.4976, 0.8695, 0.3125], ["O", 0.6614, 0.3089, 0.0609], ["O", 0.8459, 0.3577, 0.2224], ["O", 0.5619, 0.7439, 0.7043], ["O", 0.1871, 0.0012, 0.7862], ["O", 0.1946, 0.249, 0.5915], ["O", 0.4588, 0.507, 0.0805], ["O", 0.5176, 0.0243, 0.2876], ["Nb", 0.5318, 0.699, 0.5246], ["Nb", 0.3238, 0.1523, 0.5493], ["Nb", 0.97, 0.2646, 0.8077], ["O", 0.7571, 0.8862, 0.7113], ["O", 0.6926, 0.7543, 0.5473], ["O", 0.5692, 0.5517, 0.521], ["Zr", 0.0994, 0.5178, 0.8551], ["O", 0.3668, 0.8279, 0.8171], ["Nb", 0.0883, 0.3572, 0.5482], ["Zr", 0.4258, 0.4276, 0.2276], ["O", 0.9089, 0.698, 0.1189], ["O", 0.5714, 0.0199, 0.677], ["O", 0.806, 0.0484, 0.8755], ["O", 0.6045, 0.3186, 0.5983], ["O", 0.0579, 0.5548, 0.2617], ["O", 0.212, 0.4991, 0.5431], ["O", 0.0597, 0.3605, 0.935], ["Nb", 0.9355, 0.2159, 0.1979], ["Nb", 0.7138, 0.4185, 0.1564], ["O", 0.2338, 0.9356, 0.0329], ["O", 0.0363, 0.1471, 0.8942], ["O", 0.8191, 0.9721, 0.4556], ["Nb", 0.1832, 0.3118, 0.0285], ["O", 0.853, 0.18, 0.0773], ["O", 0.8735, 0.6593, 0.3639], ["O", 0.4367, 0.2665, 0.1989], ["O", 0.7778, 0.9424, 0.2022], ["Nb", 0.889, 0.1304, 0.524], ["O", 0.1608, 0.6162, 0.7279], ["O", 0.7892, 0.8405, 0.9882], ["O", 0.3726, 0.6922, 0.5842], ["O", 0.6105, 0.2075, 0.8232], ["O", 0.8762, 0.7531, 0.8147], ["O", 0.9801, 0.9467, 0.7252], ["O", 0.5915, 0.8246, 0.1947], ["Zr", 0.6798, 0.9467, 0.568], ["O", 0.992, 0.0587, 0.2088], ["O", 0.4891, 0.7101, 0.3735], ["Nb", 0.1151, 0.9575, 0.6348], ["O", 0.3462, 0.8642, 0.2571], ["Zr", 0.4788, 0.1827, 0.3364], ["O", 0.2691, 0.4105, 0.1171], ["O", 0.5596, 0.8325, 0.967], ["O", 0.9401, 0.1743, 0.6833], ["O", 0.1346, 0.7539, 0.1818], ["O", 0.0746, 0.2753, 0.1476], ["Nb", 0.219, 0.6584, 0.5881], ["Nb", 0.4822, 0.7473, 0.8489], ["Zr", 0.718, 0.1842, 0.9508], ["Nb", 0.8868, 0.919, 0.8512], ["O", 0.0158, 0.933, 0.9485], ["Nb", 0.5554, 0.1771, 0.6776], ["O", 0.7462, 0.5419, 0.0671], ["O", 0.4196, 0.5974, 0.8651], ["O", 0.3534, 0.7093, 0.0566], ["O", 0.4854, 0.1408, 0.5124], ["O", 0.1578, 0.6739, 0.4357], ["Nb", 0.3336, 0.537, 0.9859], ["O", 0.6376, 0.2527, 0.3724], ["Nb", 0.8888, 0.9764, 0.3014], ["O", 0.9472, 0.5612, 0.9028]]}, "structure_after_r2scan": {"lattice_angstrom": [[11.913, -0.15, -0.057], [-0.15, 12.117, -0.152], [-0.057, -0.152, 11.526]], "sites_fractional": [["O", 0.3096, 0.5361, 0.3064], ["O", 0.4017, 0.2067, 0.6981], ["O", 0.1258, 0.3707, 0.3857], ["O", 0.4476, 0.3662, 0.4014], ["Nb", 0.8503, 0.5635, 0.4877], ["Zr", 0.8233, 0.6601, 0.9745], ["O", 0.1978, 0.568, 0.9617], ["Nb", 0.0008, 0.7032, 0.252], ["O", 0.9926, 0.852, 0.3138], ["O", 0.2598, 0.0268, 0.5816], ["Nb", 0.6683, 0.91, 0.0651], ["O", 0.0406, 0.033, 0.516], ["O", 0.846, 0.2788, 0.8611], ["O", 0.0416, 0.391, 0.7198], ["O", 0.7511, 0.4538, 0.4381], ["Nb", 0.1681, 0.5206, 0.361], ["Nb", 0.2743, 0.7974, 0.1141], ["Nb", 0.7248, 0.7278, 0.7267], ["O", 0.6863, 0.656, 0.8668], ["Nb", 0.1507, 0.0293, 0.947], ["O", 0.8843, 0.1457, 0.358], ["O", 0.2979, 0.3664, 0.9118], ["O", 0.6047, 0.9452, 0.4201], ["Nb", 0.6009, 0.3763, 0.445], ["O", 0.5989, 0.45, 0.2614], ["O", 0.2985, 0.1778, 0.389], ["O", 0.8009, 0.6226, 0.632], ["O", 0.1489, 0.8205, 0.599], ["O", 0.9826, 0.5018, 0.5171], ["O", 0.2401, 0.1525, 0.0237], ["O", 0.7692, 0.1202, 0.5985], ["O", 0.9576, 0.2819, 0.512], ["O", 0.6435, 0.0542, 0.0387], ["Nb", 0.5051, 0.8857, 0.3093], ["O", 0.6731, 0.311, 0.053], ["O", 0.8458, 0.3521, 0.2272], ["O", 0.5495, 0.7203, 0.722], ["O", 0.1833, 0.0069, 0.7953], ["O", 0.1988, 0.2679, 0.5905], ["O", 0.4557, 0.5042, 0.0789], ["O", 0.4645, 0.025, 0.2625], ["Nb", 0.5143, 0.6888, 0.5485], ["Nb", 0.3166, 0.1646, 0.5474], ["Nb", 0.9883, 0.2593, 0.8173], ["O", 0.7502, 0.8855, 0.7269], ["O", 0.6607, 0.7745, 0.5606], ["O", 0.556, 0.5528, 0.509], ["Zr", 0.0781, 0.5208, 0.849], ["O", 0.3585, 0.8175, 0.813], ["Nb", 0.0875, 0.3653, 0.549], ["Zr", 0.4204, 0.4259, 0.2266], ["O", 0.91, 0.7078, 0.1288], ["O", 0.5747, 0.0303, 0.6545], ["O", 0.8149, 0.0461, 0.8764], ["O", 0.6072, 0.3162, 0.5938], ["O", 0.0536, 0.5522, 0.2533], ["O", 0.1962, 0.5047, 0.5401], ["O", 0.0768, 0.3664, 0.9317], ["Nb", 0.9363, 0.2156, 0.2043], ["Nb", 0.7186, 0.4158, 0.1602], ["O", 0.2366, 0.9239, 0.0334], ["O", 0.0546, 0.1576, 0.917], ["O", 0.8405, 0.972, 0.464], ["Nb", 0.1885, 0.2981, 0.0326], ["O", 0.8513, 0.1758, 0.0827], ["O", 0.8832, 0.6597, 0.3704], ["O", 0.4338, 0.2699, 0.1875], ["O", 0.7833, 0.9466, 0.2051], ["Nb", 0.9071, 0.1291, 0.5308], ["O", 0.1303, 0.6257, 0.723], ["O", 0.7913, 0.8446, 0.9916], ["O", 0.3538, 0.6783, 0.597], ["O", 0.6154, 0.2037, 0.8196], ["O", 0.8712, 0.7519, 0.8191], ["O", 0.9797, 0.9373, 0.7201], ["O", 0.5923, 0.833, 0.1891], ["Zr", 0.6957, 0.954, 0.5671], ["O", 0.9977, 0.0616, 0.2084], ["O", 0.4757, 0.7625, 0.415], ["Nb", 0.1167, 0.9629, 0.6362], ["O", 0.3501, 0.8376, 0.2453], ["Zr", 0.4604, 0.1812, 0.3238], ["O", 0.2613, 0.4001, 0.1288], ["O", 0.5622, 0.8416, 0.9587], ["O", 0.9832, 0.1644, 0.6875], ["O", 0.1423, 0.7361, 0.1678], ["O", 0.0698, 0.2738, 0.1466], ["Nb", 0.1998, 0.6652, 0.5873], ["Nb", 0.4607, 0.7396, 0.8712], ["Zr", 0.7247, 0.18, 0.948], ["Nb", 0.8868, 0.9164, 0.8516], ["O", 0.0158, 0.9401, 0.9522], ["Nb", 0.5515, 0.1828, 0.6719], ["O", 0.7546, 0.5402, 0.0795], ["O", 0.4162, 0.5796, 0.8459], ["O", 0.37, 0.7111, 0.0244], ["O", 0.4734, 0.1505, 0.5044], ["O", 0.1406, 0.6695, 0.4282], ["Nb", 0.3437, 0.5068, 0.964], ["O", 0.6251, 0.249, 0.3607], ["Nb", 0.9011, 0.9768, 0.3015], ["O", 0.9382, 0.5649, 0.9117]]}, "run_times": ["r²SCAN and HSE06 on the channel in our DFT code, 2 runs (3 to 12 atoms): 24 to 45 s each on 16 vCPUs (AMD EPYC, Intel Xeon).", "melt and quench of the film with PET-MAD, 16 runs (131 atoms): 1,866 to 2,802 s each on 4 vCPUs (AMD EPYC).", "relaxation of the sheet on the film with PET-MAD and D3, 16 runs (167 atoms): 266 to 1,051 s each on 4 vCPUs (AMD EPYC).", "r²SCAN+rVV10 relaxation of the stack in our DFT code, 16 runs (167 atoms): 84 to 233 s each on 16 vCPUs (AMD EPYC, Intel Xeon).", "melt, quench and vibrations of the glass with PET-MAD, on its energy's gradient, 6 runs (102 atoms): 3,390 to 3,576 s each on 4 vCPUs (AMD EPYC).", "r²SCAN relaxation of the glass in our DFT code, 6 runs (102 atoms): 230 to 546 s each on 16 vCPUs (AMD EPYC, Intel Xeon).", "levels of the glass in our DFT code, once with HSE06 and twice with dielectric-dependent PBE0, 6 runs (102 atoms): 256 to 378 s each on 16 vCPUs (AMD EPYC, Intel Xeon)."]}